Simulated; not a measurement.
{"material": "Ni(111) on ZnTiO₃(0001) (ilmenite structure)", "family": "metal films on oxides and halides", "design": {"metal": "Ni(111)", "substrate": "ZnTiO3(0001)"}, "interface": "Ni(111) on ZnTiO₃(0001) (ilmenite structure)", "metal_structure": "fcc", "model": "A clean film on a clean face, at 0 K. It is strained to a common cell with at least six of its atoms to a layer, and never to a smaller one or a multiple of that, even where the two lattices match, so it usually meets the face at many different sites. The work of adhesion is the work to part them, or twice the metal's surface energy if that is less. The contact angle follows from it by the Young–Dupré equation.", "method": "r²SCAN+rVV10 with PAW at 450 eV, in the DFT code. The learned potential PET-MAD searched for the face's reconstruction and the film's placing, and DFT relaxed the lowest that it found, with the ceramic's lower half held and the film's outer layers rigid. There is no dipole correction. Each material's crystal and surface energy, and an insulator's band edges, were calculated once beforehand, and aren't among this design's timed runs.", "check_against_measurements": {"summary": "The work of adhesion was compared with published wetting, mostly read at second hand (Harding 1970, Ogino 1973, Li 1992, Gladkikh 2015, and others). Nearly all is of liquid drops, whose works were divided by 0.78, the median ratio of the liquids' measured tensions to the calculated surface energies. On 46 pairs, changes were 0.73 J/m² off, against 0.84 for predicting none, but changes of substrate alone were no better than predicting none, and Fe, Co and Ni on silica came out about 1 J/m² too low. So the least change is supported only for a change of metal. A single contact angle, fitted to all pairs, does better, at 0.60. Pairs that reacted in the laboratory were left out, though some are allowed here, such as Ti on MgO. The angle was not scored, and the height and the barrier are unchecked. Three pairs that were found later, on Y₂O₃ and BaTiO₃, were missed by 0.4 to 0.6 J/m², and leave those figures nearly as they are. Only 16 of the listed crystals were compared, so the rest are unchecked, as are films of Sb, Bi and compounds.", "properties": {"work of adhesion": {"bar": "missed, with an error in a change of 0.73 J/m² where at most 0.45 was allowed, and 73% of signs right where 80% were needed", "least_change_taken_as_resolved": "0.8 J/m²"}}, "failed": {"a work of adhesion's change between two substrates": "an error in a change of 0.68 J/m², against a bar of 0.45 and 0.60 for predicting no change"}}, "warnings": ["The pair was screened for reactions by a potential with no spin, which can miss this metal's.", "There is no Hubbard U, and no spin unless the metal is a magnet, so electrons that pass to the oxide's cations are poorly described."], "work_of_adhesion_J_per_m2": 1.25, "work_to_part_J_per_m2": 1.25, "work_to_part_before_sides_relax_J_per_m2": 1.73, "work_to_part_by_PET_MAD_J_per_m2": 0.85, "given_back_as_sides_relax_J_per_m2": {"film": 0.22, "ceramic": 0.27}, "contact_angle_degrees": 120, "metal_surface_energy_J_per_m2": 2.47, "ceramic_surface_energy_mean_of_both_faces_J_per_m2": 0.95, "first_layer_above_highest_ceramic_atom_angstrom": 2.0, "first_layer_to_nearest_ceramic_atom": {"Ni–Zn": {"least_angstrom": 2.33, "mean_angstrom": 2.72, "film_atoms": 13, "film_atoms_near_the_least": 6, "near_means_within_angstrom": 0.35}, "Ni–O": {"least_angstrom": 2.15, "mean_angstrom": 2.79, "film_atoms": 13, "film_atoms_near_the_least": 3, "near_means_within_angstrom": 0.35}, "Ni–Ti": {"least_angstrom": 3.55, "mean_angstrom": 3.86, "film_atoms": 13, "film_atoms_near_the_least": 6, "near_means_within_angstrom": 0.35}}, "in_the_top_angstrom_of_a_cell_of_the_bare_face": "1 Zn and 3 O", "area_angstrom2": 66.5, "film_principal_strains": [-0.0084, -0.0084], "angle_as_laid_between_film_shortest_in_plane_bond_and_face_shortest_repeat_degrees": 16.1, "k_mesh": [4, 4, 1], "electron_barrier_with_HSE06_edges_eV": 2.03, "ceramic_HSE06_gap_on_its_mesh_eV": 4.86, "barrier_range_over_the_middle_atoms_eV": 0.15, "barrier_definition": "The bulk's HSE06 conduction edge, lined up on the electrostatic potential at the slab's middle atoms, less the slab's r²SCAN+rVV10 Fermi level. The range is the span of those atoms' line-ups. That span is between single sites of a thin, relaxed slab, and isn't the mean's error. In 173 test designs the innermost atoms alone moved the mean by at most about 0.25 eV.", "bulk_HSE06_and_r2SCAN_edges_seconds_on_16_CPUs": 42, "crystals": ["ZnTiO₃ is indexed in R-3, with a = 5.060 Å, c = 13.821 Å, as DFT relaxed it. It started from the Materials Project's entry mp-14142, which PET-MAD relaxed first."], "structure_relaxed_by_PET_MAD": {"cell_angstrom": [[-7.589, -4.382, 0.0], [0.0, -8.764, 0.0], [0.0, 0.0, 26.642]], "elements": ["Zn", "Zn", "Zn", "O", "O", "O", "O", "O", "O", "O", "O", "O", "Ti", "Ti", "Ti", "Ti", "Ti", "Ti", "O", "O", "O", "O", "O", "O", "O", "O", "O", "Zn", "Zn", "Zn", "Zn", "Zn", "Zn", "O", "O", "O", "O", "O", "O", "O", "O", "O", "Ti", "Ti", "Ti", "Ti", "Ti", "Ti", "O", "O", "O", "O", "O", "O", "O", "O", "O", "Zn", "Zn", "Zn", "Ni", "Ni", "Ni", "Ni", "Ni", "Ni", "Ni", "Ni", "Ni", "Ni", "Ni", "Ni", "Ni", "Ni", "Ni", "Ni", "Ni", "Ni", "Ni", "Ni", "Ni", "Ni", "Ni", "Ni", "Ni", "Ni", "Ni", "Ni", "Ni", "Ni", "Ni", "Ni", "Ni", "Ni", "Ni", "Ni", "Ni", "Ni", "Ni", "Ni", "Ni", "Ni", "Ni", "Ni", "Ni", "Ni", "Ni", "Ni", "Ni", "Ni", "Ni", "Ni"], "positions_angstrom": [[-5.059, -8.76, 5.5], [-2.529, -4.378, 5.5], [-7.589, -13.142, 5.5], [-4.174, -7.134, 5.746], [-1.644, -2.752, 5.746], [-6.703, -11.516, 5.746], [-4.379, -4.427, 5.747], [-1.849, -8.808, 5.747], [-6.908, -8.808, 5.747], [-6.621, -5.956, 5.749], [-4.091, -10.338, 5.749], [-1.561, -5.956, 5.749], [-2.529, -7.299, 6.578], [-7.589, -7.299, 6.578], [-5.059, -11.681, 6.578], [-5.06, -5.84, 7.065], [-2.53, -10.222, 7.065], [-0.0, -5.84, 7.065], [-3.387, -5.98, 7.934], [-0.857, -1.598, 7.934], [-5.917, -10.362, 7.934], [-0.952, -7.219, 7.933], [-6.011, -7.219, 7.933], [-3.481, -2.837, 7.933], [-3.243, -8.705, 7.935], [-0.713, -4.323, 7.935], [-5.773, -4.323, 7.935], [-5.06, -8.764, 8.788], [-2.53, -4.382, 8.788], [0.0, 0.0, 8.788], [-2.552, -7.314, 9.508], [-0.003, -2.911, 9.508], [-5.055, -2.939, 9.507], [-6.696, -5.732, 10.463], [-4.214, -10.065, 10.345], [-1.714, -5.716, 10.377], [-4.357, -7.321, 10.464], [-1.848, -3.006, 10.347], [-6.86, -11.778, 10.383], [-4.158, -4.5, 10.468], [-1.557, -8.868, 10.347], [-6.632, -8.822, 10.383], [-5.069, -5.853, 11.375], [-2.539, -10.233, 11.225], [-0.012, -5.852, 11.21], [-5.048, -8.788, 11.704], [-2.546, -4.369, 11.706], [-0.033, -8.79, 11.704], [-6.031, -4.61, 12.78], [-3.386, -8.917, 12.507], [-0.89, -4.565, 12.509], [-3.512, -5.652, 12.773], [-0.972, -1.401, 12.507], [-6.041, -10.124, 12.508], [-5.675, -7.313, 12.775], [-3.26, -2.866, 12.51], [-0.696, -7.259, 12.503], [-2.492, -7.312, 13.133], [-0.033, -2.985, 13.129], [-5.102, -2.893, 13.132], [-5.507, -7.25, 14.844], [-7.245, -8.923, 15.189], [-1.38, -6.234, 15.198], [-6.645, -11.263, 15.194], [-3.184, -7.957, 15.282], [-0.837, -8.567, 15.172], [-6.063, -4.832, 14.84], [-4.899, -9.627, 15.168], [-2.56, -10.27, 15.172], [-0.242, -2.12, 15.293], [-4.253, -11.964, 15.293], [-1.945, -3.847, 15.172], [-3.691, -5.56, 14.855], [-6.415, -6.218, 17.089], [-0.608, -3.534, 17.18], [-2.398, -5.221, 17.11], [-0.031, -5.89, 17.175], [-4.142, -6.876, 17.087], [-1.784, -7.568, 17.179], [-7.016, -12.657, 17.107], [-5.86, -8.556, 17.107], [-3.553, -9.28, 17.183], [-1.209, -9.91, 17.187], [-5.294, -10.949, 17.18], [-2.925, -2.861, 17.187], [-4.711, -4.578, 17.087], [0.163, -0.836, 19.14], [-1.588, -2.521, 19.14], [-3.34, -4.206, 19.14], [-1.004, -4.88, 19.14], [-5.091, -5.892, 19.14], [-2.756, -6.566, 19.14], [-0.421, -7.24, 19.14], [-6.842, -7.577, 19.14], [-4.507, -8.251, 19.14], [-2.172, -8.925, 19.14], [-6.259, -9.936, 19.14], [-3.924, -10.61, 19.14], [-5.675, -12.296, 19.14], [-5.48, -7.24, 21.142], [-7.232, -8.925, 21.142], [-1.394, -6.229, 21.142], [-6.648, -11.284, 21.142], [-3.145, -7.914, 21.142], [-0.81, -8.588, 21.142], [-6.064, -4.88, 21.142], [-4.896, -9.599, 21.142], [-2.561, -10.273, 21.142], [-0.226, -2.184, 21.142], [-4.313, -11.959, 21.142], [-1.978, -3.869, 21.142], [-3.729, -5.554, 21.142]]}, "structure_relaxed_by_DFT": {"cell_angstrom": [[-7.589, -4.382, 0.0], [0.0, -8.764, 0.0], [0.0, 0.0, 26.642]], "elements": ["Zn", "Zn", "Zn", "O", "O", "O", "O", "O", "O", "O", "O", "O", "Ti", "Ti", "Ti", "Ti", "Ti", "Ti", "O", "O", "O", "O", "O", "O", "O", "O", "O", "Zn", "Zn", "Zn", "Zn", "Zn", "Zn", "O", "O", "O", "O", "O", "O", "O", "O", "O", "Ti", "Ti", "Ti", "Ti", "Ti", "Ti", "O", "O", "O", "O", "O", "O", "O", "O", "O", "Zn", "Zn", "Zn", "Ni", "Ni", "Ni", "Ni", "Ni", "Ni", "Ni", "Ni", "Ni", "Ni", "Ni", "Ni", "Ni", "Ni", "Ni", "Ni", "Ni", "Ni", "Ni", "Ni", "Ni", "Ni", "Ni", "Ni", "Ni", "Ni", "Ni", "Ni", "Ni", "Ni", "Ni", "Ni", "Ni", "Ni", "Ni", "Ni", "Ni", "Ni", "Ni", "Ni", "Ni", "Ni", "Ni", "Ni", "Ni", "Ni", "Ni", "Ni", "Ni", "Ni", "Ni", "Ni"], "positions_angstrom": [[-5.059, -8.76, 5.5], [-2.529, -4.378, 5.5], [-7.589, -13.142, 5.5], [-4.174, -7.134, 5.746], [-1.644, -2.752, 5.746], [-6.703, -11.516, 5.746], [-4.379, -4.427, 5.747], [-1.849, -8.808, 5.747], [-6.908, -8.808, 5.747], [-6.621, -5.956, 5.749], [-4.091, -10.338, 5.749], [-1.561, -5.956, 5.749], [-2.529, -7.299, 6.578], [-7.589, -7.299, 6.578], [-5.059, -11.681, 6.578], [-5.06, -5.84, 7.065], [-2.53, -10.222, 7.065], [-0.0, -5.84, 7.065], [-3.387, -5.98, 7.934], [-0.857, -1.598, 7.934], [-5.917, -10.362, 7.934], [-0.952, -7.219, 7.933], [-6.011, -7.219, 7.933], [-3.481, -2.837, 7.933], [-3.243, -8.705, 7.935], [-0.713, -4.323, 7.935], [-5.773, -4.323, 7.935], [-5.06, -8.764, 8.788], [-2.53, -4.382, 8.788], [0.0, 0.0, 8.788], [-2.548, -7.31, 9.51], [0.001, -2.911, 9.51], [-5.052, -2.936, 9.51], [-6.698, -5.718, 10.426], [-4.207, -10.064, 10.326], [-1.701, -5.712, 10.364], [-4.36, -7.329, 10.426], [-1.841, -3.0, 10.329], [-6.862, -11.767, 10.364], [-4.136, -4.498, 10.43], [-1.554, -8.863, 10.327], [-6.629, -8.828, 10.366], [-5.065, -5.85, 11.344], [-2.534, -10.23, 11.215], [-0.005, -5.848, 11.217], [-5.045, -8.782, 11.682], [-2.538, -4.368, 11.685], [-0.023, -8.781, 11.681], [-6.015, -4.6, 12.713], [-3.385, -8.913, 12.48], [-0.882, -4.546, 12.493], [-3.506, -5.659, 12.711], [-0.969, -1.387, 12.481], [-6.025, -10.127, 12.489], [-5.677, -7.3, 12.71], [-3.25, -2.863, 12.483], [-0.697, -7.259, 12.488], [-2.499, -7.31, 13.128], [-0.02, -2.958, 13.121], [-5.086, -2.903, 13.128], [-5.493, -7.246, 14.847], [-7.241, -8.919, 15.184], [-1.372, -6.234, 15.194], [-6.635, -11.259, 15.191], [-3.172, -7.933, 15.284], [-0.827, -8.57, 15.162], [-6.06, -4.838, 14.844], [-4.889, -9.617, 15.16], [-2.555, -10.267, 15.151], [-0.223, -2.131, 15.295], [-4.266, -11.968, 15.295], [-1.946, -3.844, 15.161], [-3.689, -5.551, 14.848], [-6.418, -6.207, 17.112], [-0.607, -3.526, 17.182], [-2.381, -5.215, 17.115], [-0.027, -5.883, 17.184], [-4.139, -6.876, 17.106], [-1.78, -7.566, 17.182], [-7.018, -12.639, 17.115], [-5.861, -8.56, 17.113], [-3.54, -9.264, 17.184], [-1.199, -9.914, 17.186], [-5.284, -10.942, 17.183], [-2.931, -2.854, 17.187], [-4.701, -4.568, 17.111], [0.165, -0.828, 19.161], [-1.586, -2.513, 19.161], [-3.338, -4.198, 19.161], [-1.003, -4.872, 19.161], [-5.089, -5.884, 19.161], [-2.754, -6.558, 19.161], [-0.419, -7.232, 19.161], [-6.841, -7.569, 19.161], [-4.505, -8.243, 19.161], [-2.17, -8.917, 19.161], [-6.257, -9.928, 19.161], [-3.922, -10.602, 19.161], [-5.673, -12.288, 19.161], [-5.478, -7.232, 21.162], [-7.23, -8.917, 21.162], [-1.392, -6.221, 21.162], [-6.646, -11.276, 21.162], [-3.143, -7.906, 21.162], [-0.808, -8.58, 21.162], [-6.062, -4.872, 21.162], [-4.895, -9.591, 21.162], [-2.559, -10.265, 21.162], [-0.224, -2.176, 21.162], [-4.311, -11.951, 21.162], [-1.976, -3.861, 21.162], [-3.727, -5.546, 21.162]]}, "notes_on_the_results": {"warnings": ["The ceramic's top, from which the height is taken, is at its highest Zn, and 0.35 Å above the bare face's. Of the atoms in its outer 1 Å, 3 of 3 Zn have risen by 0.34 to 0.35 Å and 3 of 9 O have risen by 0.17 Å. The rest have kept their heights within 0.1 Å."]}, "run_times": ["search of a film's placings with PET-MAD (112 atoms): 90 s on 16 vCPUs (AMD EPYC).", "r²SCAN+rVV10 relaxation of a slab (112 atoms): 894 s on 60 vCPUs (AMD EPYC).", "r²SCAN+rVV10 relaxation of a slab, 4 runs (52 to 60 atoms): 44 to 715 s each on 16 vCPUs (AMD EPYC).", "r²SCAN+rVV10 levels of a slab (112 atoms): 194 s on 60 vCPUs (AMD EPYC)."]}